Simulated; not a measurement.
{"formula": "V2Ru3Rh3", "space_group": "Pmmm", "property": "Mössbauer parameters", "of": {"nucleus": "99Ru"}, "method": {"name": "r²SCAN", "program": "dft", "known_error": "In our tests its isomer shifts missed 11 measured ones by 0.06 mm/s on average, of a range of 1.9."}, "notes": ["The parameters are for atoms at rest. Velocities are for the γ ray of 89.4 keV. The coupling is eQVzz, for the excited level's tabulated quadrupole moment Q of +231 mb (Stone, IAEA, INDC(NDS)-0833, 2021). A site's number counts its element's sites in the structure's order.", "The hyperfine field rests on the calculated magnetic order, leaves out its orbital and dipolar parts, which can be as large, and isn't given as a value. In our tests on two oxides, with parallel spins, it was 0.9 and 2.9 times the measured one.", "The isomer shift is against Ru metal, from the density at the nucleus by a straight line that is fitted to the measured shifts of 11 sites. Four of those are complex ions, which we calculated in salts of our own choice. We haven't compared this nucleus's calculated couplings with measured ones.", "The gradients are those of the magnetic state, whose order, uneven filling of the orbitals or slight distortion can give a site a gradient or an asymmetry that the structure's symmetry forbids.", "Where the asymmetry is near 1, the signs and Vzz's axis say little."], "caution": "The crystal's structure or ground state is in some doubt; see the notes after the results.", "structure": {"cell": {"a": 3.773, "b": 3.777, "c": 7.543}, "sites": [["V", "2q", 0, 0, 0.2478], ["Ru", "1b", 0.5, 0, 0], ["Ru", "1d", 0.5, 0, 0.5], ["Ru", "1e", 0, 0.5, 0], ["Rh", "1g", 0, 0.5, 0.5], ["Rh", "2t", 0.5, 0.5, 0.2508]], "relaxed_in": "r²SCAN", "starting_structure": "a calculated one from the Alexandria database"}, "values": {"sites": {"Ru1": {"isomer_shift_mm_per_s": 0.06, "quadrupole_coupling_mm_per_s": -0.06, "Vzz_1e21_V_per_m2": -0.8, "asymmetry": 0.42, "Vzz_axis": "along c", "contact_hyperfine_field_T": null}, "Ru2": {"isomer_shift_mm_per_s": 0.01, "quadrupole_coupling_mm_per_s": 0.07, "Vzz_1e21_V_per_m2": 0.97, "asymmetry": 0.84, "Vzz_axis": "along c", "contact_hyperfine_field_T": null}, "Ru3": {"isomer_shift_mm_per_s": 0.06, "quadrupole_coupling_mm_per_s": -0.09, "Vzz_1e21_V_per_m2": -1.12, "asymmetry": 0.66, "Vzz_axis": "along a", "contact_hyperfine_field_T": null}}, "mean_isomer_shift_mm_per_s": 0.04}, "ground_state": {"method": "r²SCAN", "program": "dft", "energy_above_hull_meV_per_atom": 47, "magnetic_order": "ferromagnetic", "kind_of_order_is_decided_in_this_method": false}, "notes_on_the_results": {"notes": ["At Ru1 the calculation gives a contact hyperfine field of +0.8 T, counted as positive along the crystal's net spin moment.", "At Ru2 the calculation gives a contact hyperfine field of −0.9 T, counted as positive along the crystal's net spin moment.", "At Ru3 the calculation gives a contact hyperfine field of −0.6 T, counted as positive along the crystal's net spin moment.", "By Löwdin's projections, Ru1's d orbitals hold 7.26 electrons, and dxy + dx²−y² − (dxz + dyz)/2 − dz² is −0.07, with z along the axis of Vzz; Ru2's d orbitals hold 7.28 electrons, and dxy + dx²−y² − (dxz + dyz)/2 − dz² is −0.03, with z along the axis of Vzz; Ru3's d orbitals hold 7.26 electrons, and dxy + dx²−y² − (dxz + dyz)/2 − dz² is +0.06, with z along the axis of Vzz. These counts move charge from anions to cations, so they compare only between sites with like neighbours, and to about 0.03 electron. A positive imbalance makes Vzz more positive, but uneven p orbitals, which aren't counted, often outweigh it.", "The remaining notes are on the crystal's structure and ground state.", "The magnetic order is undecided, since the lowest states are too close to rank with confidence. DFT often gives a metal weak moments that the real one lacks, so this one's may not be real."]}, "run_times": {"this_property": ["r²SCAN single point with electric field gradients, 2 runs (8 atoms, spin-polarised): 1.8 min (1,764 k-points) and 2.7 min (3,600 k-points) on 16 vCPUs (AMD EPYC).", "r²SCAN single point (8 atoms, 800 k-points, spin-polarised): 54 s on 16 vCPUs (AMD EPYC).", "Together these used 87 vCPU-minutes."]}}